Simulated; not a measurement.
{"formula": "CuNb2O6", "space_group": "C2", "property": "Bader charges", "method": {"name": "r²SCAN+U (U = 3 eV on Cu), with Bader's analysis of the density", "program": "our DFT code", "known_error": "In our tests on over 100 crystals, our DFT code's and VASP's mean charges of an element differed by 0.01 e in the median, and by about 0.3 e at most, in perchlorates, where our DFT code's match a calculation with all the electrons."}, "notes": ["A Bader charge is not an oxidation state: in a salt it's usually smaller, and in an alloy it also counts how the atoms share the space.", "Our own script averages the atoms' charges, and gives any maximum of the density on a bond between two like atoms of a non-metal or metalloid to those atoms.", "The remaining notes are on the crystal's structure and ground state.", "In our tests on ten oxides and oxychlorides of divalent Cu, the gap in r²SCAN with a U missed measured ones by 0.4 eV on average, and was from 1.0 too narrow to 0.4 too wide.", "r²SCAN+U can choose the wrong magnetic order, or give one to a crystal that really has none.", "With a U, an order of the d orbitals can distort a crystal far more than it really does."], "caution": "The crystal's structure or ground state is in some doubt; see the notes after the results.", "structure": {"cell": {"a": 14.821, "b": 8.809, "c": 4.59, "beta": 90.54}, "sites": [["Cu", "2a", 0, 0, 0], ["Cu", "4c", 0.1664, 0.4948, 0.5081], ["Nb", "2a", 0, 0.3683, 0], ["Nb", "2b", 0, 0.7015, 0.5], ["Nb", "4c", 0.1487, 0.1454, 0.5066], ["Nb", "4c", 0.1838, 0.8139, 0.9988], ["O", "4c", 0.0553, 0.5048, 0.2674], ["O", "4c", 0.056, 0.177, 0.2425], ["O", "4c", 0.061, 0.8275, 0.2459], ["O", "4c", 0.1038, 0.3195, 0.7524], ["O", "4c", 0.1095, 0.6779, 0.7533], ["O", "4c", 0.1108, 0.9949, 0.7761], ["O", "4c", 0.219, 0.9939, 0.2731], ["O", "4c", 0.221, 0.3178, 0.2593], ["O", "4c", 0.2301, 0.6712, 0.2591]], "relaxed_in": "r²SCAN+U (U = 3 eV on Cu)", "starting_structure": "a calculated one from the Alexandria database"}, "values": {"mean_charges_e": {"Cu": 1.31, "Nb": 2.88, "O": -1.18}, "mean_basin_volumes_Å3": {"Cu": 8.6, "Nb": 9.2, "O": 12.2}}, "ground_state": {"method": "r²SCAN+U", "program": "our DFT code", "energy_above_hull_meV_per_atom": 32, "magnetic_order": "ferromagnetic", "kind_of_order_is_decided_in_this_method": false}, "notes_on_the_results": {"notes": ["The remaining notes are on the crystal's structure and ground state.", "The crystal's relaxation began in space group P321 with 27 atoms in the primitive cell, and didn't keep that symmetry.", "The crystal lies 32 meV per atom above another structure of this formula, a measured one (COD 1006090) in space group P2_1/c.", "The magnetic order is undecided, since the lowest states are too close to rank with confidence.", "The gap depends on the order: in r²SCAN+U and on the same k-points, another state, with opposed spins and no net moment, has a gap that is 0.09 eV wider."]}, "run_times": {"this_property": ["Our DFT code, r²SCAN+U single point with Bader charges (27 atoms, 144 k-points, spin-polarised): 91 s on 16 vCPUs (AMD EPYC)."]}}